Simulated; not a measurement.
{"formula": "Ca3SbP", "space_group": "P2_1/c", "property": "electric field gradients and quadrupole couplings", "method": {"name": "r²SCAN+rVV10", "program": "dft", "known_error": "In our tests on 74 crystals, 83 quadrupole couplings of various elements lay typically 10% from the measured ones, and within 25% four times in five, though small ones can be far off."}, "notes": ["The gradients are for atoms at rest. Vzz is the tensor's principal value of largest size. A coupling is the size of eQVzz/h, for the isotope's tabulated quadrupole moment Q (Stone, IAEA, INDC(NDS)-0833, 2021). A site's number counts its element's sites in the structure's order.", "Spin–orbit coupling is left out, which can move the gradients at and beside Sb. In our tests it moved some heavy elements' by next to nothing, and Bi's in Bi₂Se₃ by over half.", "The remaining notes are on the crystal's structure and ground state.", "The gap in r²SCAN+rVV10 is typically 20 to 30% too narrow, by our tests."], "caution": "Some of these results are doubtful; see the notes after them.", "structure": {"cell": {"a": 8.396, "b": 9.374, "c": 7.645, "beta": 111.68}, "sites": [["Ca", "4e", 0.0029, 0.0875, 0.2971], ["Ca", "4e", 0.2786, 0.0965, 0.0703], ["Ca", "4e", 0.3544, 0.7051, 0.9712], ["Sb", "4e", 0.3516, 0.0776, 0.6953], ["P", "4e", 0.1098, 0.656, 0.6033]], "relaxed_in": "r²SCAN+rVV10", "starting_structure": "a calculated one from the Alexandria database"}, "values": {"sites": {"Ca1": {"Vzz_1e21_V_per_m2": 4.23, "asymmetry": 0.95, "isotope": "43Ca", "quadrupole_coupling_size_MHz": 4.17, "highest_NQR_line_MHz": 0.807}, "Ca2": {"Vzz_1e21_V_per_m2": -2.76, "asymmetry": 0.94, "isotope": "43Ca", "quadrupole_coupling_size_MHz": 2.72, "highest_NQR_line_MHz": 0.528}, "Ca3": {"Vzz_1e21_V_per_m2": 2.42, "asymmetry": 0.38, "isotope": "43Ca", "quadrupole_coupling_size_MHz": 2.38, "highest_NQR_line_MHz": 0.503}, "Sb": {"Vzz_1e21_V_per_m2": -3.5, "asymmetry": 0.56, "Vzz_axis": "at 43° to its shortest bond (to Ca)", "isotope": "121Sb", "quadrupole_coupling_size_MHz": 45.9, "highest_NQR_line_MHz": 13.1}, "P": {"Vzz_1e21_V_per_m2": -2.0, "asymmetry": 0.42}}}, "ground_state": {"method": "r²SCAN+rVV10", "program": "dft", "energy_above_hull_meV_per_atom": 29, "magnetic_order": "none"}, "notes_on_the_results": {"notes": ["By Löwdin's projections, Sb's p orbital along the axis of Vzz holds 1.44 electrons, and the two across it 1.42 each on average. These counts move charge from anions to cations, so they compare only between sites with like neighbours, and to about 0.03 electron. In our tests an imbalance of under 0.2 electron followed the gradient poorly.", "Where the asymmetry is near 1, Vzz's sign and axis say little.", "The remaining notes are on the crystal's structure and ground state.", "The crystal lies 29 meV per atom above another structure of this formula, one from Alexandria in space group Pnma."]}, "run_times": {"this_property": ["r²SCAN+rVV10 single point with electric field gradients (20 atoms, 72 k-points): 8 s on 16 vCPUs (AMD EPYC).", "r²SCAN+rVV10 single point (20 atoms, 72 k-points): 22 s on 16 vCPUs (Intel Xeon).", "Together these used 8.0 vCPU-minutes."]}}